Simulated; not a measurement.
{"property": "hyperfine couplings of a paramagnetic defect, as ESR and ENDOR would see them", "host": "wurtzite GaN", "formula": "GaN", "defect": "As on a site of N next to an interstitial F", "symbol": "As_N–F_i", "charge": 0, "spin_S": "1/2", "method": "Every coupling is calculated by DFT, and not measured, in the plane-wave PAW program VASP 6.6.1 (a patched build), with the tensors as in Szász, Hornos, Marsman and Gali (Phys. Rev. B 88, 075202). Each is under its method's name: the screened hybrid HSE06; DD-PBE0, an unscreened hybrid with a share of 1/ε∞ = 0.184 of exact exchange (with ε∞ from r²SCAN in our DFT code); the meta-GGA r²SCAN; or the GGA PBEsol. With less exact exchange a trapped carrier tends to spread further. The cell has 156 sites, on r²SCAN's lattice from our DFT code, with the Γ point alone, a cutoff of 405 eV and the PAW files As_GW, F, Ga_d_GW and N. The starting structure and the spin came from an earlier search over sites, shapes and spins, in r²SCAN and HSE06 in our DFT code. HSE06 relaxed it at that spin, aiming at forces under 0.05 eV/Å. Each method was then made self-consistent at that one structure and spin, from HSE06's orbitals. To show the one k-point's error, which is probably smaller in the hybrids, PBEsol was also run on a 2×2×2 Monkhorst–Pack mesh. The contact term includes VASP's perturbative term for the core's polarisation at F and N, which VASP finds with a GGA's potential in every method. It leaves out the frozen core's polarisation at As and Ga. The calculation is scalar-relativistic, with no spin–orbit coupling, and so has no g shift and no orbital term. It has no vibrations either. Nuclear spins, moments and abundances are from EasySpin's table, after Stone (IAEA INDC(NDS)-0658 and 0650).", "lab_check": "For nuclei other than transition-metal guests' own, the method passed its check against 73 measured couplings of 45 centres: HSE06's median error in a coupling's size was 7%, with 65 within 30%. DD-PBE0's was 7%, r²SCAN's 10% and PBEsol's 19%. HSE06's median error in 16 measured quadrupole couplings' sizes was 8%, and 58 of 71 centres had the point group of their source's model. Signs weren't checked, and many of the measured values were read from abstracts or from others' tables. Another 8 measured centres have no finished calculation.", "known_error": "In tests in HSE06 on a few centres, the largest coupling of the atom with the most spin changed by up to 7% in a cell twice as large (5 centres, in SiC, AlN, Si₃N₄ and HfO₂), by up to 3% with a higher cutoff and finer grids (9 centres), and by under 1% when relaxed further (10). In the first two of those tests, weaker couplings changed by up to 11% and 6%. All of those were at the Γ point. For five more centres in smaller cells of InGaZnO₄, In₂O₃ and ZnO, three of them at a mean-value point, the higher cutoff and finer grids changed none by over 4%. In narrower gaps the spin reaches further, and the errors are larger: for Se⁺ in Si, in PBEsol, 512 sites on a mesh changed the nearest Si's coupling by about 20%, and a weaker one by over a factor of two. Each PAW file was tested on a few small radicals or free ions, against all-electron X2C in PySCF in the same functional, with the coupling's operator by our own code. Each isotope below has VASP's error in a for the worst test with s-like spin, and for the worst with pure p or d spin, whose a comes from polarisation alone, where there was such a test. Those errors are percentages of the all-electron HSE06 value, and a positive one lies on the side away from zero. With p or d spin, much of r²SCAN's and PBEsol's difference from HSE06 in a is this error in the core's treatment, so b and the atoms' spins compare the functionals more fairly. The field gradients weren't tested in that way. Quadrupole couplings of B, Zn, Ga, Ge and In may be somewhat off. Searching 61 defects again, with three times the random moves, found a lower state at 7 of their 183 stable charges (4%).", "definitions": "Couplings are for H = S·A·I, with the state's whole spin S, and include the sign of the isotope's magnetic moment. The isotropic part a is the contact term. The axial part b is half of the dipolar principal value of largest size, so an axial tensor has a + 2b along its axis and a − b across it. At g = 2, 28.0 MHz splits a line by 1 mT. Vzz is the electric field gradient's principal value of largest size, and η is |Vxx − Vyy|/|Vzz|. In the methods other than HSE06, b and Vzz are from the principal values whose axes lie nearest to HSE06's. An atom's spin is the net spin, in electrons, of all the space that is nearer to it than to any other atom, so a vacancy's is shared among its neighbours. The parts by angular momentum are those within its PAW sphere, which misses much of a diffuse orbital and can take in some of a neighbour's. Places are in Å from the defect's middle. They and the axes are in the Cartesian frame of the primitive cell below. A small v is a vacancy.", "notes": ["In the search this charge was never the lowest, at any Fermi level in the gap, so it would be seen only out of equilibrium, as after light or irradiation."], "structure_in_HSE06": {"in_words": "One F lies between the sites, with 4 Ga at 2.04 to 2.61 Å, 1 As at 2.15 Å and 5 N at 2.37 to 2.48 Å. One As lies on a 4-fold site of N, with 1 F at 2.15 Å and 4 Ga at 2.30 to 2.40 Å. Those two atoms are 2.15 Å apart.", "atoms_as_element_x_y_z_spin": ["F 0.78 -0.45 -0.58 0.12", "As -0.78 0.45 0.58 0.38", "Ga 0.85 -2.32 -1.40 0.00", "Ga 2.44 0.42 -1.40 0.00", "Ga -0.74 0.43 -1.81 0.05", "Ga 1.14 1.48 1.31 0.01", "Ga -0.73 -1.73 1.31 0.01", "Ga -2.69 1.54 1.30 0.12", "N 0.90 -2.50 0.60 0.01", "N 2.62 0.46 0.61 0.01", "N 0.90 1.42 -2.17 0.02", "N -0.78 -1.49 -2.18 0.02", "N 2.49 -1.44 -2.08 0.02", "Ga 2.44 -1.42 1.19 0.00"]}, "spin_on_all_atoms_by_element": {"HSE06": {"As": 0.38, "F": 0.12, "Ga": 0.2, "N": 0.29}, "DD-PBE0": {"As": 0.37, "F": 0.12, "Ga": 0.2, "N": 0.3}, "r²SCAN": {"As": 0.36, "F": 0.12, "Ga": 0.19, "N": 0.33}, "PBEsol": {"As": 0.33, "F": 0.12, "Ga": 0.2, "N": 0.34}, "PBEsol on the mesh": {"As": 0.34, "F": 0.12, "Ga": 0.21, "N": 0.33}}, "isotopes": {"¹⁹F": {"I": "1/2", "γ/2π_MHz/T": 40.078, "natural_abundance_percent": 100.0, "tests_on_radicals": {"with s-like spin": {"all_electron_a_in_HSE06_MHz": 999, "VASP's_error_percent": {"HSE06": -1, "r²SCAN": 7, "PBEsol": 0}}, "with pure p spin": {"all_electron_a_in_HSE06_MHz": 153, "VASP's_error_percent": {"HSE06": 32, "r²SCAN": 205, "PBEsol": 59}}, "VASP's_error_in_b_in_HSE06_percent": 1}}, "⁷⁵As": {"I": "3/2", "γ/2π_MHz/T": 7.315, "Q_barn": 0.314, "natural_abundance_percent": 100.0, "tests_on_radicals": {"with s-like spin": {"all_electron_a_in_HSE06_MHz": 1127, "VASP's_error_percent": {"HSE06": 2, "r²SCAN": -3, "PBEsol": 3}}, "with pure p spin": {"all_electron_a_in_HSE06_MHz": -25.0, "VASP's_error_percent": {"HSE06": 43, "r²SCAN": 218, "PBEsol": -30}}, "VASP's_error_in_b_in_HSE06_percent": 1}}, "⁶⁹Ga": {"I": "3/2", "γ/2π_MHz/T": 10.248, "Q_barn": 0.171, "natural_abundance_percent": 60.108, "tests_on_radicals": {"with s-like spin": {"all_electron_a_in_HSE06_MHz": 1783, "VASP's_error_percent": {"HSE06": -1, "r²SCAN": -3, "PBEsol": 0}}, "with pure p spin": {"all_electron_a_in_HSE06_MHz": -310, "VASP's_error_percent": {"HSE06": 22, "r²SCAN": 31, "PBEsol": 5}}, "VASP's_error_in_b_in_HSE06_percent": -2}}, "¹⁴N": {"I": "1", "γ/2π_MHz/T": 3.078, "Q_barn": 0.02044, "natural_abundance_percent": 99.632, "tests_on_radicals": {"with s-like spin": {"all_electron_a_in_HSE06_MHz": 127, "VASP's_error_percent": {"HSE06": 2, "r²SCAN": 13, "PBEsol": 5}}, "with pure p spin": {"all_electron_a_in_HSE06_MHz": 26.2, "VASP's_error_percent": {"HSE06": 6, "r²SCAN": 67, "PBEsol": 22}}, "VASP's_error_in_b_in_HSE06_percent": 3}}}, "about_the_shells": "No symmetry was imposed on the runs. The approximate point group has those of the crystal's operations that keep the nearby atoms within 0.07 Å (0.2 Å in a flexible network, if its bonds match), and the main spins and their couplings within 15%, in HSE06 or on a mesh if one was run. Spins and tensors are averaged over it, since the supercell and its k-point often have less symmetry than the defect. Where they split like nuclei by more than that, the group found is too low. A shell is the nuclei of one element that lie about as far from the defect's middle and whose principal values match within about 5% of the largest, by symmetry or by chance. Its values are their mean, and its place, neighbours and axis are those of one of them. Only the defect's own atoms, those with the most spin and the most strongly coupled are given, and none that lies nearly as close to the defect's image in the next cell. The values are for one frozen structure, whose spin can be gathered on fewer atoms than ESR finds. A real centre that hops or tunnels between like distortions shows their average, and one on another of the host's sites may differ.", "approximate_point_group": "Cs", "shells": [{"nucleus": "¹⁹F", "count": 1, "role": "the defect's own", "place_Å": "0.78 -0.45 -0.58", "from_the_nearest_atom_with_the_most_spin_Å": 2.15, "neighbours": "3 Ga at 2.04 to 2.15 Å and 1 As at 2.15 Å", "spin_on_each_atom": {"HSE06": 0.124, "DD-PBE0": 0.124, "r²SCAN": 0.124, "PBEsol": 0.123, "PBEsol on the mesh": 0.123}, "spin_in_its_sphere_in_HSE06": {"s": 0.006, "p": 0.108}, "isotropic_a_MHz": {"HSE06": 523, "DD-PBE0": 488, "r²SCAN": 525, "PBEsol": 383, "PBEsol on the mesh": 389}, "core's_part_of_a_in_HSE06_MHz": -163, "axial_b_MHz": {"HSE06": 236, "DD-PBE0": 235, "r²SCAN": 233, "PBEsol": 225, "PBEsol on the mesh": 225}, "principal_values_in_HSE06_MHz": [994, 288, 287], "axis_of_b_in_HSE06": "0.78 -0.45 -0.44"}, {"nucleus": "⁷⁵As", "count": 1, "role": "the defect's own and the one with the most spin in HSE06", "place_Å": "-0.78 0.45 0.58", "neighbours": "1 F at 2.15 Å and 4 Ga at 2.30 to 2.40 Å", "spin_on_each_atom": {"HSE06": 0.383, "DD-PBE0": 0.372, "r²SCAN": 0.358, "PBEsol": 0.333, "PBEsol on the mesh": 0.337}, "spin_in_its_sphere_in_HSE06": {"s": 0.006, "p": 0.246, "d": 0.01}, "isotropic_a_MHz": {"HSE06": 51.1, "DD-PBE0": 44.8, "r²SCAN": 70.5, "PBEsol": 92.3, "PBEsol on the mesh": 96.8}, "axial_b_MHz": {"HSE06": 172, "DD-PBE0": 167, "r²SCAN": 163, "PBEsol": 148, "PBEsol on the mesh": 150}, "principal_values_in_HSE06_MHz": [395, -124, -118], "axis_of_b_in_HSE06": "-0.62 0.36 0.70", "quadrupole_coupling_eQVzz/h_MHz": {"HSE06": 255, "DD-PBE0": 248, "r²SCAN": 239, "PBEsol": 219, "PBEsol on the mesh": 222}, "η_in_HSE06": 0.02}, {"nucleus": "⁶⁹Ga", "count": 1, "place_Å": "-2.69 1.54 1.30", "from_the_nearest_atom_with_the_most_spin_Å": 2.31, "neighbours": "3 N at 1.90 to 1.92 Å and 1 As at 2.31 Å", "spin_on_each_atom": {"HSE06": 0.125, "DD-PBE0": 0.123, "r²SCAN": 0.118, "PBEsol": 0.114, "PBEsol on the mesh": 0.115}, "spin_in_its_sphere_in_HSE06": {"s": 0.006, "p": 0.076, "d": 0.02}, "isotropic_a_MHz": {"HSE06": 79.4, "DD-PBE0": 78.8, "r²SCAN": 73.2, "PBEsol": 104, "PBEsol on the mesh": 112}, "axial_b_MHz": {"HSE06": 55.4, "DD-PBE0": 54.7, "r²SCAN": 53.8, "PBEsol": 50.3, "PBEsol on the mesh": 50.6}, "principal_values_in_HSE06_MHz": [190, 24.0, 24.0], "axis_of_b_in_HSE06": "0.82 -0.47 -0.32", "quadrupole_coupling_eQVzz/h_MHz": {"HSE06": 40.7, "DD-PBE0": 39.7, "r²SCAN": 37.4, "PBEsol": 35.7, "PBEsol on the mesh": 36.4}, "η_in_HSE06": 0.2}, {"nucleus": "⁶⁹Ga", "count": 1, "place_Å": "-0.74 0.43 -1.81", "from_the_nearest_atom_with_the_most_spin_Å": 2.4, "neighbours": "3 N at 1.93 to 1.95 Å, 1 F at 2.15 Å and 1 As at 2.40 Å", "spin_on_each_atom": {"HSE06": 0.053, "DD-PBE0": 0.052, "r²SCAN": 0.05, "PBEsol": 0.046, "PBEsol on the mesh": 0.047}, "spin_in_its_sphere_in_HSE06": {"s": 0.003, "p": 0.029, "d": 0.01}, "isotropic_a_MHz": {"HSE06": 33.5, "DD-PBE0": 31.5, "r²SCAN": 25.9, "PBEsol": 39.2, "PBEsol on the mesh": 37.7}, "axial_b_MHz": {"HSE06": 22.0, "DD-PBE0": 21.6, "r²SCAN": 21.1, "PBEsol": 19.2, "PBEsol on the mesh": 19.5}, "principal_values_in_HSE06_MHz": [77.6, 12.8, 10.2], "axis_of_b_in_HSE06": "-0.08 0.04 1.00", "quadrupole_coupling_eQVzz/h_MHz": {"HSE06": 39.2, "DD-PBE0": 38.4, "r²SCAN": 36.8, "PBEsol": 35.2, "PBEsol on the mesh": 35.8}, "η_in_HSE06": 0.06}, {"nucleus": "¹⁴N", "count": 1, "place_Å": "-2.36 1.35 3.19", "from_the_nearest_atom_with_the_most_spin_Å": 3.17, "neighbours": "4 Ga at 1.92 to 1.98 Å", "spin_on_each_atom": {"HSE06": 0.101, "DD-PBE0": 0.101, "r²SCAN": 0.105, "PBEsol": 0.101, "PBEsol on the mesh": 0.097}, "spin_in_its_sphere_in_HSE06": {"s": 0.007, "p": 0.071}, "isotropic_a_MHz": {"HSE06": 16.2, "DD-PBE0": 15.4, "r²SCAN": 18.7, "PBEsol": 13.3, "PBEsol on the mesh": 14.9}, "core's_part_of_a_in_HSE06_MHz": -5.22, "axial_b_MHz": {"HSE06": 5.3, "DD-PBE0": 5.3, "r²SCAN": 5.54, "PBEsol": 5.09, "PBEsol on the mesh": 4.8}, "principal_values_in_HSE06_MHz": [26.8, 11.0, 10.9], "axis_of_b_in_HSE06": "-0.47 0.27 0.84", "quadrupole_coupling_eQVzz/h_MHz": {"HSE06": 0.47, "DD-PBE0": 0.47, "r²SCAN": 0.46, "PBEsol": 0.44, "PBEsol on the mesh": 0.46}, "η_in_HSE06": 0.61}, {"nucleus": "⁶⁹Ga", "count": 2, "place_Å": "1.14 1.48 1.31", "from_the_nearest_atom_with_the_most_spin_Å": 2.3, "neighbours": "3 N at 1.93 to 1.94 Å and 1 As at 2.30 Å", "spin_on_each_atom": {"HSE06": 0.006, "DD-PBE0": 0.006, "r²SCAN": 0.006, "PBEsol": 0.007, "PBEsol on the mesh": 0.007}, "spin_in_its_sphere_in_HSE06": {"s": -0.001, "d": 0.003}, "isotropic_a_MHz": {"HSE06": -15.3, "DD-PBE0": -13.6, "r²SCAN": -13.1, "PBEsol": -6.84, "PBEsol on the mesh": -8.98}, "axial_b_MHz": {"HSE06": 2.28, "DD-PBE0": 2.25, "r²SCAN": 2.36, "PBEsol": 2.03, "PBEsol on the mesh": 2.09}, "principal_values_in_HSE06_MHz": [-18.0, -17.1, -10.7], "axis_of_b_in_HSE06": "0.43 0.59 0.69", "quadrupole_coupling_eQVzz/h_MHz": {"HSE06": 12.9, "DD-PBE0": 12.4, "r²SCAN": 11.4, "PBEsol": 11.2, "PBEsol on the mesh": 11.4}, "η_in_HSE06": 0.25}, {"nucleus": "⁶⁹Ga", "count": 2, "place_Å": "2.44 0.42 -1.40", "from_the_nearest_atom_with_the_most_spin_Å": 3.79, "neighbours": "4 N at 1.97 to 2.01 Å and 1 F at 2.04 Å", "spin_on_each_atom": {"HSE06": -0.001, "DD-PBE0": -0.001, "r²SCAN": -0.001, "PBEsol": -0.001, "PBEsol on the mesh": 0.0}, "spin_in_its_sphere_in_HSE06": {"s": -0.001, "p": -0.001, "d": 0.001}, "isotropic_a_MHz": {"HSE06": -13.1, "DD-PBE0": -12.6, "r²SCAN": -13.5, "PBEsol": -10.0, "PBEsol on the mesh": -8.85}, "axial_b_MHz": {"HSE06": 0.46, "DD-PBE0": 0.47, "r²SCAN": 0.51, "PBEsol": 0.48, "PBEsol on the mesh": 0.46}, "principal_values_in_HSE06_MHz": [-13.6, -13.5, -12.1], "axis_of_b_in_HSE06": "0.78 -0.02 -0.62", "quadrupole_coupling_eQVzz/h_MHz": {"HSE06": -5.85, "DD-PBE0": -5.86, "r²SCAN": -5.59, "PBEsol": -5.9, "PBEsol on the mesh": -6.01}, "η_in_HSE06": 0.56}, {"nucleus": "⁶⁹Ga", "count": 2, "caution": "Some of these results are doubtful; see the notes after them.", "place_Å": "-2.31 3.20 3.81", "from_the_nearest_atom_with_the_most_spin_Å": 4.5, "neighbours": "4 N at 1.93 to 1.95 Å", "spin_on_each_atom": {"HSE06": 0.003, "DD-PBE0": 0.003, "r²SCAN": 0.003, "PBEsol": 0.004, "PBEsol on the mesh": 0.005}, "spin_in_its_sphere_in_HSE06": {"p": 0.002, "d": 0.002}, "isotropic_a_MHz": {"HSE06": -9.14, "DD-PBE0": -8.19, "r²SCAN": -10.1, "PBEsol": -4.8, "PBEsol on the mesh": 2.84}, "axial_b_MHz": {"HSE06": 1.99, "DD-PBE0": 2.08, "r²SCAN": 2.13, "PBEsol": 2.3, "PBEsol on the mesh": 2.31}, "principal_values_in_HSE06_MHz": [-11.5, -10.8, -5.17], "axis_of_b_in_HSE06": "0.25 0.96 0.15", "quadrupole_coupling_eQVzz/h_MHz": {"HSE06": 6.59, "DD-PBE0": 6.54, "r²SCAN": 6.34, "PBEsol": 6.3, "PBEsol on the mesh": 6.33}, "η_in_HSE06": 0.61, "notes_on_the_results": {"caution": ["Between the one k-point and the mesh, PBEsol differs by over a third in this shell's largest hyperfine coupling, so every method is rough there."]}}], "agreement_between_methods": {"about": "Each is against HSE06. The overlap is 1 − Σ|s − s′|/Σ(|s| + |s′|) over all atoms, and is 1 where their spins are the same. The counts and the mean are over the shells above that have a principal value of 5 MHz or more in HSE06, and the mean is of the changes' sizes, in the principal value whose axis lies nearest to that of HSE06's largest.", "DD-PBE0": {"overlap_of_the_atoms'_spins": 0.99, "shells_with_the_same_sign_of_a": "8 of 8", "same_strongest_shell": true, "mean_change_in_the_largest_principal_value_percent": 4}, "r²SCAN": {"overlap_of_the_atoms'_spins": 0.96, "shells_with_the_same_sign_of_a": "8 of 8", "same_strongest_shell": true, "mean_change_in_the_largest_principal_value_percent": 7}, "PBEsol": {"overlap_of_the_atoms'_spins": 0.93, "shells_with_the_same_sign_of_a": "8 of 8", "same_strongest_shell": true, "mean_change_in_the_largest_principal_value_percent": 17}}, "host_crystal": {"space_group": "P6_3mc", "primitive_cell_Å": ["3.1839 0.0000 0.0000", "-1.5920 2.7574 0.0000", "0.0000 0.0000 5.1846"], "supercell_matrix": [[3, -1, 1], [-2, -3, 2], [1, -2, -2]], "nearest_image_Å": 12.6}, "run_times": ["a rough start in PBEsol or PBEsol+U, an HSE06 relaxation, and the couplings in HSE06 and then in the three other methods, and in PBEsol on a mesh, in VASP (157 atoms): 8,270 s on 32 vCPUs (AMD EPYC)."]}